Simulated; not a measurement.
{"formula": "Sr3AlSb3", "space_group": "Cmce", "property": "point defect", "of": {"defect": "Te on Sb's site", "site": ["Sb", "16g", 0.1605, 0.2115, 0.6223]}, "method": {"name": "r²SCAN+rVV10 supercell at one k-point, searched from several starting structures in PBEsol, corrected for its size, and set against HSE06's band edges", "program": "VASP 6.6.1, with our DFT code for the band edges and the permittivity, and pydefect 0.10.1 for the correction", "known_error": "Twenty donors' levels were 0.15 eV from measured ones on average, but the seven deeper than 0.1 eV were 0.4 off and the worst 1.4; formation energies were 0.5 eV off for Schottky and Frenkel pairs, nearly all in halides, and a like calculation of neutral oxygen vacancies was 0.8 eV off."}, "notes": ["A DX centre isn't ruled out, since the search has missed that deep state of charge −1 in other such donors. Only the nearest neighbours are listed, so longer bonds may be left out.", "The remaining notes are on the crystal's structure and ground state.", "Without spin–orbit coupling, a narrow gap in r²SCAN+rVV10 of a compound of Sb, Te, Hg or Tl can be too wide as well as too narrow.", "With spin–orbit coupling a gap in r²SCAN+rVV10 is usually too narrow, so it needn't be nearer the real one than the gap without."], "caution": "Some of these results are doubtful; see the notes after them.", "values": {"host_band_gap_eV": 1.02, "stable_charges": [1, 0], "transition_levels": [{"charges": "+1/0", "above_valence_band_eV": 1.0, "below_conduction_band_eV": 0.02, "kind": "shallow donor"}], "formation_energy_with_fermi_level_at_valence_band_top_eV": {"+1": 0.02, "0": 1.02}, "formation_energy_with_fermi_level_in_mid_gap_eV": 0.53, "growth_for_these_energies": {"favours_the_defect": "most", "chemical_potentials_from_elements_at_0_K_eV": {"Te": -2.07, "Sb": -0.5}, "in_equilibrium_with": ["elemental Al", "solid SrTe from the Materials Project"]}}, "structure": {"cell": {"a": 20.421, "b": 6.906, "c": 13.524}, "sites": [["Sr", "8f", 0, 0.1888, 0.1466], ["Sr", "16g", 0.1758, 0.1968, 0.8703], ["Al", "8d", 0.4138, 0, 0], ["Sb", "8f", 0, 0.2125, 0.3929], ["Sb", "16g", 0.1605, 0.2115, 0.6223]], "relaxed_in": "r²SCAN+rVV10", "starting_structure": "a calculated one from the Materials Project"}, "ground_state": {"method": "r²SCAN+rVV10", "program": "our DFT code", "energy_above_hull_meV_per_atom": 0, "magnetic_order": "none"}, "notes_on_the_results": {"notes": ["Charges from +1 to −1 were calculated, in a supercell of 56 atoms whose images lie 10.8 Å apart. There, at one k-point, VASP relaxed eight defect structures with PBEsol, and then, with r²SCAN+rVV10, the best at each charge that the defect held. A relaxation stops, often at its first step in the second functional, once it is predicted to gain under 4 meV more in the first or 8 meV in the second, and that gain is counted. One that runs out of steps may have up to 50 meV left. The size correction (after Kumagai and Oba) uses a static permittivity of 15.0 to 16.7 by axis. Of two sites it is on the one that is lowest at a charge of +1, by 0.38 eV in PBEsol. Its other charges were started only there, and on another site its levels may differ.", "Aligned by the mean electrostatic potential, HSE06's valence-band top lies 0.18 eV below r²SCAN+rVV10's, and its conduction-band bottom 0.07 eV above r²SCAN+rVV10's, whose gap is 0.77 eV with the supercell's settings. These values leave out spin–orbit coupling, which narrows the ground state's gap by 0.18 eV. Unless it is said below, a deep level stays put while those edges move, so its depth changes by that edge's shift.", "The level (+1/0) is shallow: no deeper state of its electron was found by a search that began in PBEsol, and a hydrogen-like model with a calculated band mass of 0.46 free-electron masses binds it by roughly 0.025 eV.", "At a charge of +1, it has 1 Al at 2.76 Å and 6 Sr at 3.40 to 3.63 Å, where Sb had 1 Al at 2.68 Å and 6 Sr at 3.35 to 3.57 Å.", "With the Fermi level at the valence-band top, the formation energy is 2.66 eV at a charge of −1. By these runs that charge is never stable, and in a larger cell the defect may not keep it.", "The remaining notes are on the crystal's structure and ground state.", "The ground state's band edges weren't searched for again with spin–orbit coupling, so its gap with that may be too wide."]}, "run_times": {"this_property": ["Our DFT code, r²SCAN single point (28 atoms, 12 k-points): 20 s on 4 vCPUs (Intel Xeon).", "Our DFT code, r²SCAN single point (28 atoms, 48 k-points): 72 s on 16 vCPUs (Intel Xeon).", "Our DFT code, r²SCAN single point with band energies, 3 runs (28 atoms): from 20 s (45 k-points, bands at 4 k-points) to 64 s (45 k-points, bands at 49 k-points) on 16 vCPUs (Intel Xeon), summing to 1.9 min.", "Our DFT code, HSE06 single point (28 atoms, 6 k-points): 78 s on 32 vCPUs (Intel Xeon).", "Our DFT code, r²SCAN DFPT Γ-point phonons, permittivity and Born charges with their ground state (28 atoms, 45 k-points, 128-point k-mesh for the field's response in a reduced basis): 33 min on 32 vCPUs (Intel Xeon).", "pydefect, finite-size charge corrections, 8 runs: 2 to 3 s each on 4 vCPUs (AMD EPYC), summing to 17 s.", "Its runs, timed or not, include those on the perfect crystal, and any on an element, but not those behind its hull of competing phases."]}}